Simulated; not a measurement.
{"formula": "Zr2InN", "space_group": "P6_3/mmc", "property": "vacancy", "of": {"defect": "Zr vacancy", "charge": 0}, "method": {"name": "r²SCAN supercell, relaxed in a fixed cell", "program": "dft", "known_error": "In 25 pure metals the vacancy's energy was 0.3 eV from the measured one on average and up to 1.1 eV off; no alloy or metallic compound was checked, and of magnetic compounds only two oxides, whose O vacancies were 0.3 and 0.9 eV too high."}, "notes": ["It is in a supercell of 72 atoms that repeats every 9.9 Å.", "In the compound the chemical potential of Zr is at most its element's, and wherever it is lower, the vacancy costs less by as much."], "structure": {"cell": {"a": 3.29, "c": 14.915}, "sites": [["Zr", "4f", "1/3", "2/3", 0.5839], ["In", "2c", "1/3", "2/3", 0.25], ["N", "2a", 0, 0, 0]], "relaxed_in": "r²SCAN", "starting_structure": "a calculated one from the Materials Project"}, "values": {"formation_energy_with_its_atom_put_in_its_element_eV": 2.86, "the_same_with_no_atom_moved_eV": 3.37, "element_as": "ω-Zr (space group P6/mmm, lower in r²SCAN than its usual form)", "change_of_net_moment_muB": 0.0}, "ground_state": {"method": "r²SCAN", "program": "dft", "energy_above_hull_meV_per_atom": 0, "magnetic_order": "none"}, "notes_on_the_results": {"notes": ["Relaxing moves the nearest atoms: 3 N by 0.09 Å outwards on average.", "A learned potential (PET-OMat) gave DFT its first guess, and found no other low minimum by pushing the atoms around this vacancy."]}, "run_times": {"this_property": ["The learned potential PET-OMat, relaxations of a supercell with a vacancy (71 atoms, 1 defect position): 36 s on 16 vCPUs (AMD EPYC).", "r²SCAN relaxation in a fixed cell, 2 runs (18 k-points): 5.8 min (72 atoms, 3 steps) and 11 min (71 atoms, 5 steps) on 16 vCPUs.", "r²SCAN single point, 4 runs (71 atoms): from 99 s (18 k-points) to 5.2 min (18 k-points, spin-polarised) on 16 vCPUs, summing to 14 min.", "r²SCAN single point, 2 runs (8 atoms): 6 s (162 k-points) and 20 s (1,296 k-points) on 4 vCPUs (Intel Xeon).", "Together these used 8.4 vCPU-hours.", "Its runs, timed or not, include those on the perfect crystal, but not any shared ones behind its element's energy."]}}